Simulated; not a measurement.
{"formula": "Sr2CeIrO6", "space_group": "P2_1/c", "property": "optical response and colour of a metal", "method": {"name": "r²SCAN", "program": "dft", "known_error": "In our tests on 21 metals, its reflectance near 633 nm missed the measured one by 4 percentage points in the median, but by 19 to 28 in copper, TiN and AuAl₂, and in an earlier test by 38 in VN."}, "notes": ["The spectrum is that of independent particles, without local fields or spin–orbit coupling. The free electrons' damping isn't calculated, but taken as 0.1 eV. The transitions between bands are smeared by 0.1 eV, and their lifetimes, which would smooth peaks and dips, are left out.", "A reflectance is a flat surface's at normal incidence, and the colour is that of its mirror reflection in daylight. They and ε are means over polarisations. The film is free-standing and has that mean ε, and the sunlight is AM1.5G. The sphere is far smaller than the wavelength, and a value for a range is a mean over photon energy. The dip is the lowest clear local minimum from 390 to 750 nm, and its place is only rough.", "These are the figures of the magnetic order that is given, and can change much with that order. The plasma energy and colour can be far off if the moments are false. Correlation, which makes the electrons of a narrow f band heavier, is left out, so the real plasma energies are probably lower. r²SCAN misplaces the f levels of Ce, so the transitions from or to them are unreliable.", "The remaining notes are on the crystal's structure and ground state.", "r²SCAN leaves the 4f electron of trivalent Ce at the Fermi level, which can make an insulator a metal. A partly filled 4f shell has several states in r²SCAN, and a calculation can end in one that is up to 0.1 eV per atom above the lowest.", "Without a U, r²SCAN can turn an insulating oxide or halide with moments into a metal.", "The magnetic orders were compared without spin–orbit coupling, which is strong on Ir, and can change which is lowest.", "r²SCAN can give a metal moments that are too large, or that the real one lacks, and can choose the wrong order."], "caution": "Some of these results are doubtful; see the notes after them.", "structure": {"cell": {"a": 5.841, "b": 5.877, "c": 10.042, "beta": 124.99}, "sites": [["Sr", "4e", 0.2628, 0.0368, 0.7516], ["Ce", "2a", 0, 0, 0], ["Ir", "2d", 0.5, 0, 0.5], ["O", "4e", 0.1887, 0.0178, 0.266], ["O", "4e", 0.2668, 0.7066, 0.0411], ["O", "4e", 0.3438, 0.2293, 0.0418]], "relaxed_in": "r²SCAN", "starting_structure": "a measured one from the Crystallography Open Database"}, "values": {"unscreened_plasma_energy_of_free_electrons_eV": null, "polarisation_of_plasmon_and_onset": "none, as they are those of the mean ε", "lowest_plasmon_eV": null, "interband_onset_eV": null, "reflectance_percent": {"450 nm": 17, "550 nm": 13, "633 nm": 20, "650 nm": 22}, "permittivity_at_633_nm": {"ε1": 3.7, "ε2": 4.0}, "dip_in_reflectance": {"wavelength_nm": 540, "reflectance_percent": 13}, "interband_ε2": {"0.5 eV": 21, "0.75 eV": 2.1, "1 eV": 0.24, "1.25 eV": 1.1, "1.5 eV": 3.3, "2 eV": 3.8, "3 eV": 2.5, "5 eV": 2.6}, "colour_CIELAB": {"L*": 46, "a*": 10, "b*": -3, "C*": 11}, "sunlight_absorbed_by_an_opaque_piece_percent": 79, "daylight_through_a_10_nm_film_percent": 77, "width_of_hyperbolic_range_eV": 0.0, "absorption_of_a_small_sphere_in_water_um2_per_um3": {"400 to 700 nm": 9.1, "700 to 1350 nm": 2.9}, "mean_interband_ε2_from_800_to_2500_nm": 3.3}, "ground_state": {"method": "r²SCAN", "program": "dft", "energy_above_hull_meV_per_atom": 15, "magnetic_order": "ferromagnetic", "kind_of_order_is_decided_in_this_method": false}, "notes_on_the_results": {"notes": ["In this method it is a semimetal, whose few free carriers depend on how the Fermi level is smeared. Their plasma energy comes out about 0.3 eV, which is too rough to count as a value, and the plasmon gets none either.", "Up to 8 eV, the mean ε₂ of the transitions between bands has local peaks of 22 at 0.5 eV, 5.3 at 1.8 eV, 2.4 at 3.0 eV and 5.5 at 6.0 eV. It is already over 1 at 0.3 eV, the lowest energy that is looked at, so no onset is given. But it falls under 1 higher up. Counting only energies below 5 eV, it stays there longest from 0.83 eV, and that stretch ends at 1.22 eV.", "At 633 nm, depending on the polarisation, the reflectance runs from 18 to 21%, a contrast of 3 points.", "Between 0.5 and 5 eV, a small sphere of it in water absorbs with its most prominent peak at 0.74 eV, where its cross-section for each volume is 13 μm² per μm³ and ε is −2.9 + 3.0i for the polarisation that absorbs most. By 5 eV that cross-section has risen further, to 16. The sphere's plasmon needs ε₁ near −3.5 and a small ε₂.", "From 0.67 eV to 0.83 eV, ε₁ is negative for one polarisation and positive for another. But to count as hyperbolic it has to be larger in size than ε₂ in both, and no such range is 0.05 eV wide. Within that stretch it comes nearest at 0.75 eV, where ε is −2.5 + 2.7i at 24° from c and 1.9 + 1.7i at 11° from a.", "The remaining notes are on the crystal's structure and ground state.", "The magnetic order is undecided, since the lowest states are too close to rank with confidence.", "Spin–orbit coupling takes the ground state's density of states at the Fermi level from 0.16 to 0.24 per eV per atom."]}, "run_times": {"this_property": ["r²SCAN single point with independent-particle optics (20 atoms, 336 k-points, 141 empty bands, spin-polarised): 4.2 h on 16 vCPUs (AMD EPYC)."]}}